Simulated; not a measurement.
{"formula": "AgPd2F6", "space_group": "P4_2/mnm", "property": "magnetic ground state among collinear orders", "method": {"name": "r²SCAN", "program": "dft", "known_error": "On insulators without a U in our tests, it told rightly whether a magnet has a net moment or is an antiferromagnet in 124 of 135, missed measured ordered moments by 0.4 μB on average, and gave an order to 9 of 22 that really have none. Its competing phases and elements may have used one too. Put on one zero, their energies agreed within 0.13 meV per atom in nine of ten, but about one magnetic run in fifty ended in another state."}, "notes": ["The moments are spins alone, and a site's is that within a sphere whose radius is about 0.4 of its atom's shortest bond.", "A label such as F2 counts that element's sites, in the structure's order."], "caution": "Some of these results are doubtful; see the notes after them.", "structure": {"cell": {"a": 4.992, "c": 10.284}, "sites": [["Ag", "2a", 0, 0, 0], ["Pd", "4e", 0, 0, 0.3314], ["F", "4f", 0.3199, 0.3199, 0], ["F", "8j", 0.2903, 0.2903, 0.3218]], "relaxed_in": "r²SCAN", "starting_structure": "a calculated one from the Alexandria database"}, "values": {"magnetic_order": "antiferromagnetic", "kind_of_order_is_decided_in_this_method": true, "net_moment_μB_per_formula_unit": 0.0, "site_moments_μB": {"Pd": [1.24, -1.24, 0.7, -0.7], "F2": [0.04, -0.04, 0.0]}, "list_of_orders": [{"order": "spins opposed in none of the Pd–Pd pairs at 3.47 Å, all at 3.90 Å and none at 4.96 Å (1.2 μB on Pd)", "energy_meV_per_magnetic_atom": -38}, {"order": "spins opposed in all of the Pd–Pd pairs at 3.47 Å, half at 3.90 Å and half at 4.96 Å", "energy_meV_per_magnetic_atom": -30}, {"order": "spins opposed in all of the Pd–Pd pairs at 3.47 Å, all at 3.90 Å and none at 4.96 Å (1.0 to 1.3 μB on Pd)", "energy_meV_per_magnetic_atom": -28}, {"order": "the ground state's order (spins opposed in all of the Pd–Pd pairs at 3.47 Å, half at 3.90 Å and all at 4.96 Å)", "energy_meV_per_magnetic_atom": -27}, {"order": "parallel spins (1.2 μB on Pd)", "energy_meV_per_magnetic_atom": 0}]}, "ground_state": {"method": "r²SCAN", "program": "dft", "energy_above_hull_meV_per_atom": 42}, "notes_on_the_results": {"notes": ["By their coarse meshes of k-points, the list's energies can be several meV off.", "Spins are opposed in all of the Pd–Pd pairs at 3.47 Å and in half at 3.91 Å.", "This is the lowest state found from 24 collinear starts. The list's distances and energies, per Pd, are from rougher runs with fewer k-points, on the structure relaxed from parallel spins. With the two compared states relaxed and with the full k-points, this state lies 69 meV per Pd below parallel spins. The order that is lowest in the list ends 23 meV per Pd above this one. The list leaves out further states, from −21 up.", "In its magnetic order, a distortion shifts atoms by up to 0.07 Å, which is averaged out in the structure that is given. Before that averaging, half of Pd has 6 F (2 at 1.99, 2 at 2.08 and 2 at 2.13 Å) and half has 6 F (2 at 2.12, 2 at 2.17 and 2 at 2.24 Å).", "Without a U, the gap in r²SCAN of a compound with moments on an open d shell can be several times too narrow."]}}